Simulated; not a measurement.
{"formula": "Ca5La", "space_group": "P-6m2", "property": "phonon-limited electrical resistivity", "method": {"name": "An attempt at harmonic phonons and their coupling to each spin's electrons by linear response in PBEsol, without spin–orbit coupling", "program": "dft", "known_error": "It leaves out magnons and disorder of the spins, and in our tests it gave 0.24 to 0.79 times the measured resistivities of seven magnets that are ordered at 300 K, and Fe's current a polarisation of 21%, against 77% measured in a film (arXiv:2412.20531)."}, "notes": ["It's in PBEsol since we don't run r²SCAN's linear response on magnets.", "The remaining notes are on the crystal's structure and ground state.", "r²SCAN can give a metal moments that are too large, or that the real one lacks, and can choose the wrong order."], "structure": {"cell": {"a": 3.918, "c": 19.189}, "sites": [["Ca", "1a", 0, 0, 0], ["Ca", "2g", 0, 0, 0.336], ["Ca", "2h", "1/3", "2/3", 0.1673], ["La", "1d", "1/3", "2/3", 0.5]], "relaxed_in": "r²SCAN", "starting_structure": "a calculated one from the Alexandria database"}, "values": {"resistivity_300K_microohm_cm": null}, "ground_state": {"method": "r²SCAN", "program": "dft", "energy_above_hull_meV_per_atom": 5, "magnetic_order": "antiferromagnetic"}, "notes_on_the_results": {"notes": ["No value is given. PBEsol loses its moments, so the response would be of another state than the ground state's. Either state may be the real one."]}, "run_times": {"this_property": ["PBEsol single point (12 atoms, 36 k-points, spin-polarised): 20 s on 4 vCPUs (Intel Xeon).", "PBEsol relaxation (12 atoms, 100 k-points, 6 steps): 36 s on 4 vCPUs (Intel Xeon).", "PBEsol relaxation, 2 runs (12 atoms, 338 k-points, 2 steps): 28 s and 97 s (spin-polarised) on 16 vCPUs (Intel Xeon).", "Together these used 37 vCPU-minutes."]}}